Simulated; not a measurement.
{"formula": "Ba2VO3(PO4)", "space_group": "Cm", "property": "Bader charges", "method": {"name": "r²SCAN, with Bader's analysis of the density", "program": "our DFT code", "known_error": "In our tests on over 100 crystals, our DFT code's and VASP's mean charges of an element differed by 0.01 e in the median, and by about 0.3 e at most, in perchlorates, where our DFT code's match a calculation with all the electrons."}, "notes": ["Sites are numbered by element in the order of the structure's list, and are given only where an element's atoms differ by 0.05 e or more.", "A Bader charge is not an oxidation state: in a salt it's usually smaller, and in an alloy it also counts how the atoms share the space.", "Our own script averages the atoms' charges, and gives any maximum of the density on a bond between two like atoms of a non-metal or metalloid to those atoms.", "The remaining notes are on the crystal's structure and ground state.", "In our tests on thirteen oxides of pentavalent V, the gap in r²SCAN was from 13% narrower than the measured one to 30% wider, and more often wider."], "caution": "The crystal's structure or ground state is in some doubt; see the notes after the results.", "values": {"mean_charges_e": {"Ba": 1.69, "V": 2.26, "P": 3.86, "O": -1.36}, "charges_of_unlike_sites_e": {"O1": -1.09, "O2": -1.45, "O3": -1.58, "O4": -1.11, "O5": -1.58}, "mean_basin_volumes_Å3": {"Ba": 26.4, "V": 7.8, "P": 2.9, "O": 18.3}}, "structure": {"cell": {"a": 7.762, "b": 10.134, "c": 4.956, "beta": 99.31}, "sites": [["Ba", "4b", 0, 0.2009, 0], ["V", "2a", 0.306, 0, 0.5603], ["P", "2a", 0.7226, 0, 0.4216], ["O", "2a", 0.1748, 0, 0.257], ["O", "2a", 0.5332, 0, 0.5114], ["O", "2a", 0.8559, 0, 0.6836], ["O", "4b", 0.2658, 0.1368, 0.7326], ["O", "4b", 0.2342, 0.3746, 0.2533]], "relaxed_in": "r²SCAN", "starting_structure": "a calculated one from the Open Quantum Materials Database"}, "ground_state": {"method": "r²SCAN", "program": "our DFT code", "energy_above_hull_meV_per_atom": 74, "magnetic_order": "none"}, "notes_on_the_results": {"notes": ["The remaining notes are on the crystal's structure and ground state.", "The crystal's relaxation moved far from the starting structure."]}, "run_times": {"this_property": ["Our DFT code, r²SCAN single point with Bader charges (11 atoms, 216 k-points): 35 s on 4 vCPUs (Intel Xeon)."]}}